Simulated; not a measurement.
{"formula": "Hf4PtGa", "space_group": "P4/mcc", "property": "magnetic moments under pressure", "method": {"name": "r²SCAN, from cells of slightly less and more volume with the shape and atoms relaxed, at 0 K", "program": "dft", "known_error": "In our tests of r²SCAN on three strongly magnetic metals, the net moment's fall with pressure was within 12% of the measured one in two of them, but three times too small in YFe₂, and in 29 crystals whose d ln m/d ln V was 1 or more, another meta-GGA found no magnetic order in half, and typically differed by a factor of two in the rest."}, "notes": ["The values leave out spin–orbit coupling."], "caution": "Some of these results are doubtful; see the notes after them.", "structure": {"cell": {"a": 6.632, "c": 5.377}, "sites": [["Hf", "8m", 0.1564, 0.3405, 0], ["Pt", "2a", 0, 0, 0.25], ["Ga", "2c", 0.5, 0.5, 0.25]], "relaxed_in": "r²SCAN", "starting_structure": "a calculated one from the Alexandria database"}, "values": {"log_moment_slope_with_log_volume": null, "hydrostatic_bulk_modulus_GPa": 140}, "ground_state": {"method": "r²SCAN", "program": "dft", "energy_above_hull_meV_per_atom": 33, "magnetic_order": "ferromagnetic", "kind_of_order_is_decided_in_this_method": false}, "notes_on_the_results": {"notes": ["With 2% less and more volume (steps of 0.02 in ln V), and the shape and atoms relaxed, in the same magnetic order, the pressure changes by +2.91 and −2.68 GPa, which is a bulk modulus of 140 GPa. Each 1% of volume changes a by 0.33% and c by 0.33%.", "The moments are too weak for a slope, at 0.045 μB per atom. From the squeezed cell to the stretched one, the integral of the spin density's size is 0.039, 0.045 and 0.047 μB per atom.", "Its elastic constants didn't settle whether the structure is mechanically stable, and these results are for it with its symmetry kept.", "The remaining notes are on the crystal's structure and ground state.", "DFT often gives a metal weak moments that the real one lacks, so this one's may not be real.", "The moments vanish in a run with spin–orbit coupling, so the magnetic order that is given may exist only without it."]}, "run_times": {"this_property": ["r²SCAN relaxation in a fixed cell, 5 runs (12 atoms, 360 k-points, spin-polarised): from 46 s (1 step) to 2.0 min (3 steps) on 16 vCPUs (Intel Xeon), summing to 6.7 min."]}}